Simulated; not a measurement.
{"material": "monolayer MoSSe (S side down) on Ca₂N", "family": "contacts to monolayer semiconductors", "design": {"channel": "S-down-MoSSe", "contact": "Ca2N", "face": null}, "system": "monolayer MoSSe (S side down) on Ca₂N", "channel": "MoSSe (S side down)", "contact": "Ca₂N", "contact_structure": "rhombohedral", "contact_face": "(0001)", "method": "One unstrained sheet on a slab of the contact, relaxed in r²SCAN+rVV10 by our DFT code, with 0.1 eV of Gaussian smearing, from a structure that the learned potential PET-MAD had chosen and relaxed. The free sheet's HSE06 band edges, with spin–orbit shifts from r²SCAN in VASP, are placed by the electrostatic potential at the sheet's innermost atoms. The values are the cells' weighted mean.", "check_against_measurements": {"summary": "Against published spectra of 18 monolayers on clean conductors (such as those of Bruix et al.), hole barriers were 0.20 eV off (root mean square, and 0.64 at worst), and the change from one channel to another 0.13 eV off, while three monolayer transistors' electron barriers (Xing et al. and Liu et al.) were 0.16 to 0.63 eV under the calculated ones. The change from one contact to another is much less sure: in those spectra it was 0.23 eV off, no better than predicting no change (0.20), and in devices, mostly of thicker flakes that were calculated as one sheet, it was 0.34 eV off against 0.42, a gain that rests on one laboratory's series, with only 5 of 14 large calculated changes measured at half their size or more. One more measured contact gave no result, as its relaxation didn't settle. A later comparison, with one spectrum each of MoSSe, WSSe, PtTe₂, phosphorene, arsenene and PbI₂ (such as that of Sakano et al.), was worse: their hole barriers were 0.38 eV off (0.73 for phosphorene), and a change of channel 0.41 eV, against 0.73 for predicting none. Beyond those, only the dichalcogenides of Mo and W, PtSe₂, InSe and GaSe were compared. The other properties, the metallic compounds and most of the other contacts weren't.", "properties": {"electron barrier": {"bar": "missed, with an error of 0.23 eV in a change of contact in spectra, against 0.20 for predicting no change, though it met the bar in devices and, over all the spectra, for a change of channel", "least_change_taken_as_resolved": "0.45 eV"}, "hole barrier": {"bar": "missed, with an error of 0.23 eV in a change of contact in spectra, against 0.20 for predicting no change, though it met the bar in devices and, over all the spectra, for a change of channel", "least_change_taken_as_resolved": "0.45 eV"}}, "failed": {"a barrier's change between two contacts, against spectra": "an error in a change of 0.23 eV, against a bar of 0.40 and 0.20 for predicting no change, though it beat that against devices"}}, "limits": "This is an ideal, clean and static contact to an undoped sheet, unlike a metal that is evaporated straight onto one. The free sheet's edges are moved rigidly, which leaves out the contact's screening of the gap and the mixing of their states. Barriers read from transistors can be far lower. Only pure Fe, Co and Ni have spin, and no charge density wave is looked for, though a contact's free top layer can relax into one. The sheet can shift one thin slab's work function by up to about 0.3 eV.", "notes": ["its edges are moved with the potential at its middle, so once carriers enter a band that lies on one side, the barriers can be off by about 0.3 eV"], "caution": "Some of these results are doubtful; see the notes after them.", "definitions": "The electron barrier is the sheet's conduction edge less the Fermi level, and the hole barrier the Fermi level less its valence edge. The spacing is between the two facing planes of atoms. The work of separation parts the two without letting either relax.", "free_sheet": {"structure": "Janus 2H", "lattice_A": [3.237, 3.237], "ionisation_energy_eV": 6.376, "electron_affinity_eV": 4.429}, "values": {"electron_barrier_eV": 0.428, "hole_barrier_eV": 1.519, "work_function_of_slab_underside_eV": 3.571, "vacuum_level_change_on_adding_sheet_eV": 0.635, "rigid_work_of_separation_J_per_m2": 1.87, "spacing_between_outer_planes_A": 2.506}, "cells": [{"contact_thickness": "2 layers", "contact_strains": [0.003, 0.003], "area_A2": 145.16, "weight": 1, "values": {"electron_barrier_eV": 0.428, "hole_barrier_eV": 1.519, "work_function_of_slab_underside_eV": 3.571, "vacuum_level_change_on_adding_sheet_eV": 0.635, "rigid_work_of_separation_J_per_m2": 1.87, "spacing_between_outer_planes_A": 2.506}, "largest_force_eV_per_A": 0.03, "structure_from_learned_potential": {"cell_A": [[12.947, 0.0, 0.0], [-6.473, 11.212, 0.0], [0.0, 0.0, 28.556]], "symbols": ["Mo", "S", "Se", "Mo", "S", "Se", "Mo", "S", "Se", "Mo", "S", "Se", "Mo", "S", "Se", "Mo", "S", "Se", "Mo", "S", "Se", "Mo", "S", "Se", "Mo", "S", "Se", "Mo", "S", "Se", "Mo", "S", "Se", "Mo", "S", "Se", "Mo", "S", "Se", "Mo", "S", "Se", "Mo", "S", "Se", "Mo", "S", "Se", "Ca", "Ca", "Ca", "Ca", "Ca", "Ca", "Ca", "Ca", "Ca", "Ca", "Ca", "Ca", "Ca", "N", "N", "N", "N", "N", "N", "N", "N", "N", "N", "N", "N", "N", "Ca", "Ca", "Ca", "Ca", "Ca", "Ca", "Ca", "Ca", "Ca", "Ca", "Ca", "Ca", "Ca", "Ca", "Ca", "Ca", "Ca", "Ca", "Ca", "Ca", "Ca", "Ca", "Ca", "Ca", "Ca", "Ca", "N", "N", "N", "N", "N", "N", "N", "N", "N", "N", "N", "N", "N", "Ca", "Ca", "Ca", "Ca", "Ca", "Ca", "Ca", "Ca", "Ca", "Ca", "Ca", "Ca", "Ca"], "positions_A": [[-0.435, 1.441, 19.752], [-0.486, 3.321, 18.234], [-0.442, 3.282, 21.474], [-2.08, 4.235, 19.808], [-2.095, 6.133, 18.35], [-2.068, 6.081, 21.55], [-3.685, 7.061, 19.869], [-3.628, 8.93, 18.359], [-3.679, 8.939, 21.556], [-5.277, 9.873, 19.817], [-5.236, 11.726, 18.246], [-5.289, 11.75, 21.481], [2.83, 1.442, 19.783], [2.806, 3.292, 18.202], [2.815, 3.31, 21.461], [1.171, 4.219, 19.775], [1.126, 6.083, 18.276], [1.201, 6.069, 21.503], [-0.444, 7.019, 19.86], [-0.439, 8.861, 18.346], [-0.4, 8.904, 21.548], [-2.027, 9.846, 19.865], [-2.0, 11.672, 18.288], [-2.023, 11.747, 21.509], [6.065, 1.435, 19.778], [6.055, 3.311, 18.209], [6.031, 3.313, 21.462], [4.42, 4.244, 19.747], [4.418, 6.126, 18.204], [4.414, 6.101, 21.461], [2.792, 7.022, 19.775], [2.794, 8.871, 18.233], [2.83, 8.898, 21.471], [1.199, 9.824, 19.804], [1.197, 11.659, 18.23], [1.212, 11.717, 21.473], [9.274, 1.435, 19.747], [9.24, 3.341, 18.236], [9.25, 3.286, 21.476], [7.642, 4.261, 19.783], [7.665, 6.175, 18.294], [7.615, 6.114, 21.513], [6.027, 7.071, 19.784], [6.087, 8.958, 18.245], [6.02, 8.936, 21.482], [4.424, 9.852, 19.75], [4.427, 11.72, 18.174], [4.42, 11.717, 21.442], [-0.065, -0.052, 15.757], [3.376, 0.865, 15.725], [1.006, 3.472, 15.756], [-1.458, 6.042, 15.651], [-4.032, 8.566, 15.642], [6.909, 1.736, 15.754], [4.454, 4.295, 15.792], [2.014, 6.953, 15.733], [-0.557, 9.531, 15.655], [10.487, 2.567, 15.761], [7.98, 5.093, 15.716], [5.456, 7.694, 15.749], [2.945, 10.384, 15.767], [2.955, 2.867, 14.488], [6.448, 3.722, 14.489], [3.958, 6.311, 14.489], [1.455, 8.94, 14.484], [5.417, 0.305, 14.471], [9.975, 4.58, 14.48], [7.438, 7.133, 14.466], [4.93, 9.746, 14.513], [8.938, 1.162, 14.515], [0.509, 5.469, 14.469], [-2.018, 8.043, 14.448], [-4.538, 10.599, 14.477], [-0.505, 1.989, 14.511], [1.449, 1.424, 13.254], [4.938, 2.308, 13.252], [2.484, 4.882, 13.252], [0.003, 7.483, 13.217], [-2.541, 10.074, 13.215], [8.455, 3.14, 13.255], [5.939, 5.715, 13.249], [3.459, 8.341, 13.258], [0.972, 10.955, 13.246], [-0.987, 3.995, 13.243], [-3.509, 6.573, 13.213], [6.906, 9.17, 13.24], [10.926, 0.562, 13.271], [4.98, 9.775, 9.5], [-4.482, 10.637, 9.5], [-0.498, 2.012, 9.5], [9.959, 4.6, 9.5], [7.469, 7.187, 9.5], [5.477, 0.288, 9.5], [2.988, 2.875, 9.5], [0.498, 5.462, 9.5], [-1.992, 8.05, 9.5], [8.963, 1.15, 9.5], [6.473, 3.737, 9.5], [3.984, 6.325, 9.5], [1.494, 8.912, 9.5], [1.494, 1.437, 8.199], [4.98, 2.3, 8.199], [2.49, 4.887, 8.199], [0.0, 7.475, 8.199], [-2.49, 10.062, 8.199], [8.465, 3.162, 8.199], [5.975, 5.75, 8.199], [3.486, 8.337, 8.199], [0.996, 10.925, 8.199], [-0.996, 4.025, 8.199], [-3.486, 6.612, 8.199], [6.971, 9.2, 8.199], [10.955, 0.575, 8.199], [0.0, 0.0, 7.0], [3.486, 0.862, 7.0], [0.996, 3.45, 7.0], [-1.494, 6.037, 7.0], [-3.984, 8.625, 7.0], [6.971, 1.725, 7.0], [4.482, 4.312, 7.0], [1.992, 6.9, 7.0], [-0.498, 9.487, 7.0], [10.457, 2.587, 7.0], [7.967, 5.175, 7.0], [5.477, 7.762, 7.0], [2.988, 10.35, 7.0]]}, "structure_after_dft": {"cell_A": [[12.947, 0.0, 0.0], [-6.473, 11.212, 0.0], [0.0, 0.0, 28.556]], "symbols": ["Mo", "S", "Se", "Mo", "S", "Se", "Mo", "S", "Se", "Mo", "S", "Se", "Mo", "S", "Se", "Mo", "S", "Se", "Mo", "S", "Se", "Mo", "S", "Se", "Mo", "S", "Se", "Mo", "S", "Se", "Mo", "S", "Se", "Mo", "S", "Se", "Mo", "S", "Se", "Mo", "S", "Se", "Mo", "S", "Se", "Mo", "S", "Se", "Ca", "Ca", "Ca", "Ca", "Ca", "Ca", "Ca", "Ca", "Ca", "Ca", "Ca", "Ca", "Ca", "N", "N", "N", "N", "N", "N", "N", "N", "N", "N", "N", "N", "N", "Ca", "Ca", "Ca", "Ca", "Ca", "Ca", "Ca", "Ca", "Ca", "Ca", "Ca", "Ca", "Ca", "Ca", "Ca", "Ca", "Ca", "Ca", "Ca", "Ca", "Ca", "Ca", "Ca", "Ca", "Ca", "Ca", "N", "N", "N", "N", "N", "N", "N", "N", "N", "N", "N", "N", "N", "Ca", "Ca", "Ca", "Ca", "Ca", "Ca", "Ca", "Ca", "Ca", "Ca", "Ca", "Ca", "Ca"], "positions_A": [[-0.618, 1.278, 19.766], [-0.429, 3.263, 18.309], [-0.378, 3.242, 21.385], [-2.158, 4.16, 19.81], [-2.149, 6.055, 18.368], [-2.103, 5.99, 21.561], [-3.718, 6.99, 19.896], [-3.682, 8.852, 18.405], [-3.721, 8.871, 21.586], [-5.337, 9.77, 19.849], [-5.219, 11.708, 18.355], [-5.259, 11.755, 21.419], [2.951, 1.602, 19.791], [2.831, 3.228, 17.975], [2.821, 3.266, 21.66], [1.44, 4.154, 19.766], [1.053, 6.022, 18.248], [1.147, 5.999, 21.504], [-0.52, 6.982, 19.863], [-0.473, 8.797, 18.345], [-0.413, 8.83, 21.579], [-2.047, 9.725, 19.887], [-2.037, 11.556, 18.283], [-2.063, 11.659, 21.535], [5.989, 1.36, 19.787], [6.021, 3.265, 18.255], [5.997, 3.276, 21.452], [4.23, 4.077, 19.759], [4.416, 6.054, 18.236], [4.4, 6.022, 21.434], [2.725, 6.918, 19.762], [2.79, 8.823, 18.274], [2.821, 8.815, 21.442], [1.154, 9.748, 19.81], [1.168, 11.615, 18.277], [1.18, 11.664, 21.455], [9.342, 1.35, 19.764], [9.225, 3.241, 18.202], [9.252, 3.193, 21.534], [7.695, 4.135, 19.799], [7.604, 6.093, 18.368], [7.541, 6.035, 21.494], [5.982, 7.124, 19.793], [6.054, 8.955, 18.218], [5.975, 8.915, 21.553], [4.431, 9.901, 19.768], [4.377, 11.664, 18.066], [4.377, 11.656, 21.576], [-0.013, 0.009, 15.806], [3.415, 0.958, 15.748], [1.025, 3.531, 15.761], [-1.401, 6.114, 15.692], [-3.987, 8.647, 15.666], [6.966, 1.795, 15.797], [4.489, 4.336, 15.79], [2.051, 6.981, 15.772], [-0.511, 9.608, 15.693], [10.546, 2.615, 15.788], [8.034, 5.158, 15.749], [5.488, 7.726, 15.765], [2.989, 10.41, 15.796], [2.997, 2.926, 14.462], [6.507, 3.786, 14.542], [3.997, 6.357, 14.518], [1.491, 8.986, 14.544], [5.468, 0.381, 14.524], [10.033, 4.646, 14.541], [7.489, 7.188, 14.53], [4.976, 9.783, 14.556], [8.985, 1.21, 14.562], [0.547, 5.528, 14.503], [-1.972, 8.116, 14.512], [-4.491, 10.665, 14.532], [-0.457, 2.037, 14.544], [1.488, 1.479, 13.269], [4.993, 2.364, 13.27], [2.52, 4.938, 13.259], [0.046, 7.546, 13.256], [-2.494, 10.146, 13.256], [8.508, 3.19, 13.298], [5.994, 5.766, 13.279], [3.498, 8.386, 13.289], [1.02, 11.011, 13.287], [-0.948, 4.055, 13.27], [-3.456, 6.634, 13.257], [6.95, 9.228, 13.281], [10.973, 0.605, 13.308], [4.98, 9.775, 9.466], [-4.482, 10.637, 9.466], [-0.498, 2.012, 9.466], [9.959, 4.6, 9.466], [7.469, 7.187, 9.466], [5.477, 0.288, 9.466], [2.988, 2.875, 9.466], [0.498, 5.462, 9.466], [-1.992, 8.05, 9.466], [8.963, 1.15, 9.466], [6.473, 3.737, 9.466], [3.984, 6.325, 9.466], [1.494, 8.912, 9.466], [1.494, 1.437, 8.144], [4.98, 2.3, 8.144], [2.49, 4.887, 8.144], [0.0, 7.475, 8.144], [-2.49, 10.062, 8.144], [8.465, 3.162, 8.144], [5.975, 5.75, 8.144], [3.486, 8.337, 8.144], [0.996, 10.925, 8.144], [-0.996, 4.025, 8.144], [-3.486, 6.612, 8.144], [6.971, 9.2, 8.144], [10.955, 0.575, 8.144], [0.0, 0.0, 6.973], [3.486, 0.862, 6.973], [0.996, 3.45, 6.973], [-1.494, 6.037, 6.973], [-3.984, 8.625, 6.973], [6.971, 1.725, 6.973], [4.482, 4.312, 6.973], [1.992, 6.9, 6.973], [-0.498, 9.487, 6.973], [10.457, 2.587, 6.973], [7.967, 5.175, 6.973], [5.477, 7.762, 6.973], [2.988, 10.35, 6.973]]}}], "notes_on_the_results": {"notes": ["the contact's top layer has distorted, by up to 0.10 Å, as in a charge density wave that fits this cell or by the sheet's pull, while the slab's bottom was held flat, so the barriers and the step in the vacuum level include any change that this makes in the contact", "the sheet is polar, so its ionisation energy and affinity are those of the side that faces the contact; on the free sheet's far side the vacuum level differs from that side's by −0.74 eV, in r²SCAN", "the sheet is chemically bound, by over 1 J/m², so mixed states may lie in its gap, and the barriers only say where the free sheet's edges would lie"]}, "run_times": ["starting structure from the learned potential PET-MAD (126 atoms): 86 s on 16 vCPUs (AMD EPYC).", "r²SCAN+rVV10 relaxation in our DFT code (126 atoms): 1,426 s on 60 vCPUs (AMD EPYC).", "r²SCAN+rVV10 single point in our DFT code (126 atoms): 611 s on 60 vCPUs (AMD EPYC).", "r²SCAN+rVV10 single points on the whole and its two parts in our DFT code (126 atoms): 331 s on 60 vCPUs (AMD EPYC)."]}